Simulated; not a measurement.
{"formula": "RbSrGe2", "space_group": "Cmcm", "property": "relaxed structure and formation energy", "method": {"name": "r²SCAN", "program": "dft", "known_error": "On alloys and other crystals with few anions or none in our tests, it missed measured formation enthalpies by 0.05 eV per atom and volumes by 1.5% on average. Its competing phases and elements may have used any of our builds. Put on one zero, their energies agreed within 0.13 meV per atom in nine of ten, but about one magnetic run in fifty ended in another state."}, "notes": ["A learned potential took the relaxation's first steps, and DFT finished it. No distortion of lower symmetry was looked for, except any that an order of spins or orbitals brings, so the crystal may be unstable against one.", "The hull is built from a list of measured and predicted phases of these elements, in the same method. Most of those were relaxed by a learned potential and then loosely by DFT, which in a few left the potential's cell as it was.", "The states at the Fermi level are averaged over about 0.1 eV.", "The formation energy is relative to bcc Rb, fcc Sr (ferromagnetic in r²SCAN, unlike the real metal; the moments lower that metal by about 8 meV per Sr atom) and diamond Ge.", "Our list of phases has no other structure of this formula, so none was compared."], "structure": {"cell": {"a": 4.768, "b": 15.944, "c": 7.026}, "sites": [["Rb", "4c", 0, 0.2245, 0.25], ["Sr", "4c", 0, 0.9525, 0.25], ["Ge", "8f", 0, 0.4258, 0.5696]], "relaxed_in": "r²SCAN", "before_relaxation": {"source": "a guess, made by putting other elements into another crystal's structure, and relaxing or resizing it with learned potentials", "space_group": "Cmcm", "cell": {"a": 4.803, "b": 16.011, "c": 6.963}, "sites": [["Rb", "4c", 0, 0.2232, 0.25], ["Sr", "4c", 0, 0.9537, 0.25], ["Ge", "8f", 0, 0.4259, 0.5686]]}}, "values": {"formation_energy_eV_per_atom": -0.459, "energy_above_hull_meV_per_atom": 41, "cohesive_energy_eV_per_atom": 3.03, "band_gap_eV": 0.0, "states_at_fermi_level_per_eV_per_atom": 0.23, "unenhanced_sommerfeld_coefficient_mJ_per_K2_per_mol_of_atoms": 0.54, "density_g_per_cm3": 3.96, "volume_Å3_per_atom": 33.39, "magnetic_order": "none", "dimensions_of_bonding": 3, "is_polar": false, "nearest_neighbours_Å": {"Ge–Ge": 2.54, "Sr–Ge": 3.3, "Rb–Ge": 3.61}, "neighbours": {"Rb": "6 Ge (4 at 3.61 and 2 at 3.92 Å), 4 Rb at 4.32 Å and 3 Sr (1 at 4.34 and 2 at 4.35 Å)", "Sr": "8 Ge (4 at 3.30 and 4 at 3.32 Å), 2 Sr at 3.83 Å and 3 Rb (1 at 4.34 and 2 at 4.35 Å)", "Ge": "2 Ge at 2.54 and 2.56 Å (112° apart), 4 Sr (2 at 3.30 and 2 at 3.32 Å) and 3 Rb (2 at 3.61 and 1 at 3.92 Å)"}, "lowest_mixture_of_other_formulas": [{"formula": "RbGe", "space_group": "P-43n", "share_of_atoms": 0.5, "formation_energy_eV_per_atom": -0.277, "structure_is_from": "the Materials Project"}, {"formula": "SrGe", "space_group": "Cmcm", "share_of_atoms": 0.5, "formation_energy_eV_per_atom": -0.721, "structure_is_from": "the Materials Project"}], "energy_above_that_mixture_meV_per_atom": 41}, "notes_on_the_results": {"notes": ["No moments survive from a start with parallel spins.", "Its electrons could fill whole bands, but these overlap the next by at least 1.84 eV."]}, "run_times": {"relaxation_and_ground_state": ["The learned potential PET-MAD, first guess at the structure, which DFT may not use (8 atoms): 14 s on 4 vCPUs (AMD EPYC).", "r²SCAN single point, 4 runs (8 atoms): from 14 s (144 k-points, light settings) to 47 s (48 k-points, spin-polarised) on 4 vCPUs (Intel Xeon), summing to 1.8 min.", "r²SCAN relaxation (8 atoms, 160 k-points, 5 steps): 15 s on 16 vCPUs (Intel Xeon).", "r²SCAN single point with band energies (8 atoms, 162 k-points, bands at 152 k-points): 11 s on 16 vCPUs (Intel Xeon).", "Together these used 15 vCPU-minutes."]}}